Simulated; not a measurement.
{"formula": "Sc2Mg5Zr", "space_group": "Amm2", "property": "magnetic ground state among collinear orders", "method": {"name": "r²SCAN", "program": "dft", "known_error": "On metals with no moment on V to Ni or in an f shell in our tests, it told rightly whether a magnet has a net moment or is an antiferromagnet in 4 of 7, gave moments to 7 of 18 that have no magnetic order, and made weak magnets' moments several times too large. Its competing phases and elements may have used any of our builds. Put on one zero, their energies agreed within 0.13 meV per atom in nine of ten, but about one magnetic run in fifty ended in another state."}, "notes": ["The moments are spins alone, and a site's is that within a sphere whose radius is about 0.4 of its atom's shortest bond.", "A label such as Sc1 counts that element's sites, in the structure's order."], "caution": "Some of these results are doubtful; see the notes after them.", "structure": {"cell": {"a": 4.94, "b": 7.364, "c": 9.942}, "sites": [["Sc", "2a", 0, 0, 0], ["Sc", "2b", 0.5, 0, 0.2688], ["Mg", "2a", 0, 0, 0.5178], ["Mg", "4d", 0, 0.2427, 0.2582], ["Mg", "4e", 0.5, 0.2467, 0.0122], ["Zr", "2b", 0.5, 0, 0.7573]], "relaxed_in": "r²SCAN", "starting_structure": "a calculated one from the Open Quantum Materials Database"}, "values": {"magnetic_order": "antiferromagnetic", "kind_of_order_is_decided_in_this_method": false, "net_moment_μB_per_formula_unit": 0.0, "site_moments_μB": {"Sc1": [0.27, -0.27], "Sc2": [0.03, -0.03], "Zr": [0.38, -0.38]}, "list_of_orders": [{"order": "the ground state's order (spins opposed in none of the Sc1–Sc1 pairs at 4.94 Å, none of the Zr–Zr pairs at 4.94 Å, all of the Sc1–Zr pairs at 5.12 Å and all of the Sc1–Sc1 pairs at 6.19 Å)", "energy_meV_per_magnetic_atom": -5.7}, {"order": "spins opposed in none of the Sc1–Sc1 pairs at 4.94 Å, none of the Zr–Zr pairs at 4.94 Å, half of the Sc1–Zr pairs at 5.12 Å and half of the Sc1–Sc1 pairs at 6.19 Å", "energy_meV_per_magnetic_atom": -5.2}, {"order": "parallel spins (0.2 μB on Zr)", "energy_meV_per_magnetic_atom": 0}]}, "ground_state": {"method": "r²SCAN", "program": "dft", "energy_above_hull_meV_per_atom": 47}, "notes_on_the_results": {"notes": ["By their coarse meshes of k-points, the list's energies can be several meV off.", "The magnetic order is undecided, since the lowest states are too close to rank with confidence. One of them has a net moment of 0.8 μB per formula unit, and the values are for another. Spins are parallel out to 4.94 Å, and opposed in all of the Sc1–Zr pairs at 5.12 Å and in all of the Sc1–Sc1 pairs at 6.19 Å. The spins form alternating (010) layers, 3.7 Å apart. DFT often gives a metal weak moments that the real one lacks, so this one's may not be real.", "This is the lowest state found from ten collinear starts. The list's distances and energies, per magnetic atom, are from rougher runs with fewer k-points, on the structure relaxed from parallel spins. With the full k-points, and relaxed only where that promised a gain, this state lies 3.6 meV per magnetic atom below parallel spins. Relaxing this order promised next to no gain, so its structure is the one to which the parallel start relaxed. The list leaves out further states, from +3.0 up. The atoms that count as magnetic here are half of the Sc and all of the Zr."]}}